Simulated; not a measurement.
{"formula": "Ag3F8", "space_group": "P2_1/c", "property": "relaxed structure and formation energy", "method": {"name": "r²SCAN", "program": "dft", "known_error": "On oxides and halides in our tests, it missed measured formation enthalpies by 0.07 eV per atom and volumes by 1% on average. Its competing phases and elements may have used any of our builds. Put on one zero, their energies agreed within 0.13 meV per atom in nine of ten, but about one magnetic run in fifty ended in another state."}, "notes": ["The hull is built from a list of measured and predicted phases of these elements, in the same method. Most of those were relaxed by a learned potential and then loosely by DFT, which in a few left the potential's cell as it was.", "In our tests the cohesive energies of 22 transition metals missed by 0.4 eV per atom on average, and a compound carries its elements' errors in proportion.", "A label such as Ag1 counts that element's sites, in the structure's order.", "The formation energy is relative to fcc Ag and F₂ molecules.", "Our list of phases has no other structure of this formula, so none was compared.", "Its gap is called direct or indirect in the zone of the magnetic cell, which is twice as large as the crystal's primitive cell and folds its bands.", "r²SCAN can choose the wrong magnetic order, or give one to a crystal that really has none."], "caution": "Some of these results are doubtful; see the notes after them.", "values": {"formation_energy_eV_per_atom": -1.224, "energy_above_hull_meV_per_atom": 0, "cohesive_energy_eV_per_atom": 2.65, "band_gap_eV": 0.83, "gap_is_direct": false, "least_direct_gap_eV": 0.85, "density_g_per_cm3": 5.28, "volume_Å3_per_atom": 13.59, "magnetic_order": "antiferromagnetic", "kind_of_order_is_decided_in_this_method": false, "net_moment_μB_per_formula_unit": 0.0, "dimensions_of_bonding": 3, "is_polar": false, "nearest_neighbours_Å": {"Ag–F": 1.92}, "neighbours": {"Ag1": "6 F (2 at 2.07, 2 at 2.13 and 2 at 2.47 Å) [AgF₆ octahedron, uneven bonds, angles 73 to 107°]", "Ag2": "5 F (2 at 1.92, 2 at 1.96 and 1 at 2.69 Å) [AgF₄ square, angles 87 to 94°; 2 more F at 2.79 to 2.80 Å]", "F1": "2 Ag at 1.92 and 2.69 Å (108° apart)", "F2": "2 Ag at 1.96 and 2.13 Å (126° apart)", "F3": "2 Ag at 1.92 and 2.47 Å (114° apart)", "F4": "2 Ag at 1.96 and 2.07 Å (132° apart)"}, "shortest_distances_of_other_pairs_Å": {"Ag–Ag": 3.65}, "lowest_mixture_of_other_formulas": [{"formula": "Ag2F5", "space_group": "P-1", "share_of_atoms": 0.636, "formation_energy_eV_per_atom": -1.251, "structure_is_from": "the Materials Project"}, {"formula": "AgF3", "space_group": "R-3c", "share_of_atoms": 0.364, "formation_energy_eV_per_atom": -1.162, "structure_is_from": "our own calculations"}], "energy_above_that_mixture_meV_per_atom": -5}, "measured": ["Measured at an unlisted temperature: a = 5.047 Å, b = 11.054 Å, c = 6.950 Å and β = 128.93° (Graudejus et al., Inorganic Chemistry, 2000; COD 4331408). The relaxed volume is 0.9% smaller. In the measured cell, the relaxed fractional coordinates put every atom within 0.12 Å of its measured place. One Ag atom's 4 nearest F in the measured crystal lie at a mean of 1.87 Å, and in the relaxed one the same atoms lie at a mean of 1.94 Å. Either the calculation or the measurement may be at fault, since published coordinates are often much less sure than the cell.", "Measured: volume 13.71 Å³/atom (diffraction)."], "structure": {"cell": {"a": 4.952, "b": 11.155, "c": 6.961, "beta": 128.99}, "sites": [["Ag", "2a", 0, 0, 0], ["Ag", "4e", 0.2506, 0.1855, 0.5218], ["F", "4e", 0.0522, 0.7183, 0.7695], ["F", "4e", 0.0894, 0.0347, 0.3373], ["F", "4e", 0.4173, 0.1679, 0.208], ["F", "4e", 0.4621, 0.5928, 0.6711]], "relaxed_in": "r²SCAN", "before_relaxation": {"source": "a measured one from the Crystallography Open Database", "space_group": "P2_1/c", "cell": {"a": 5.047, "b": 11.054, "c": 6.95, "beta": 128.93}, "sites": [["Ag", "2a", 0, 0, 0], ["Ag", "4e", 0.2554, 0.1826, 0.5279], ["F", "4e", 0.046, 0.718, 0.751], ["F", "4e", 0.097, 0.04, 0.349], ["F", "4e", 0.419, 0.177, 0.211], ["F", "4e", 0.458, 0.589, 0.678]]}}, "notes_on_the_results": {"notes": ["DFT reaches this structure both by itself and after a learned potential has taken the relaxation's first steps. No distortion of lower symmetry was looked for, except any that an order of spins or orbitals brings, so the crystal may be unstable against one.", "The lowest orders that were compared lie within 1 meV per magnetic atom of each other, so in this method the crystal would order only below about 10 K, if at all, unless other pairs of spins couple more strongly.", "Through its 6 F, Ag1 shares corners with 6 Ag (Ag–F–Ag 114 to 132°). Through its 5 F, Ag2 shares corners with 5 Ag (Ag–F–Ag 108 to 132°).", "The magnetic order is undecided, since the lowest states are too close to rank with confidence.", "The gap depends on the order: in r²SCAN and on the same k-points, another state, with a net moment of 1.0 μB per formula unit, has a gap that is 0.11 eV narrower.", "Without a U, the gap in r²SCAN of a compound with moments on an open d shell can be several times too narrow."]}, "run_times": {"relaxation_and_ground_state": ["The learned potential PET-MAD, first guess at the structure, which DFT may not use (22 atoms): 13 s on 4 vCPUs (AMD EPYC).", "r²SCAN single point, 3 runs (22 atoms): from 25 s (30 k-points, spin-polarised) to 27 s (72 k-points, light settings) on 4 vCPUs, summing to 78 s.", "r²SCAN single point, 12 runs (spin-polarised): from 11 s (22 atoms, 80 k-points, light settings) to 41 s (44 atoms, 36 k-points, light settings) on 16 vCPUs (AMD EPYC), summing to 4.9 min.", "r²SCAN relaxation, 5 runs (spin-polarised): from 19 s (22 atoms, 30 k-points, 9 steps) to 89 s (44 atoms, 72 k-points, 3 steps) on 16 vCPUs, summing to 3.9 min.", "r²SCAN single point with band energies, 2 runs (44 atoms, 72 k-points, spin-polarised): 2.0 min (bands at 47 k-points) and 3.5 min (bands at 104 k-points) on 16 vCPUs (AMD EPYC).", "Together these used 3.9 vCPU-hours."]}}